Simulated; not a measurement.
{"formula": "Tl3NbS4", "space_group": "I-43m", "property": "Seebeck coefficient against doping and temperature", "of": {"carriers": "holes"}, "method": {"name": "Boltzmann equation at a constant relaxation time, on HSE06's bands with spin–orbit coupling, as our own script fitted them to its levels and r²SCAN's", "program": "The DFT code and BoltzTraP2 26.3.1", "known_error": "In our only tests with gaps over 1 eV in r²SCAN, on three oxides and TiCoSb, whose gaps reach 2.2 eV, it fell short of all 14 measured coefficients, typically by a third."}, "notes": ["BoltzTraP2 interpolated the bands from 94 k-points that symmetry leaves distinct, and misses further points near the edges by about 3 meV.", "Each mass is that of one parabolic band with as many holes and the same conductivity or Seebeck coefficient.", "While one sign of carrier conducts, the coefficient depends on how the relaxation time changes with energy, and not on its length. The second set of values has scattering in proportion to the density of states, which in doped crystals missed measurements by more, nearly always falling short, and sometimes had the wrong sign.", "The highest power factor is sought among the dopings of 10¹⁷ to 10²¹ per cm³ that give the coefficient the carriers' own sign, and leave the Fermi level within 0.5 eV of the gap.", "Doping only moves the Fermi level in the static crystal's bands, which is crude at 10²¹ per cm³. Phonon drag and polarons are left out, and whether the crystal can be so doped or so heated isn't calculated.", "The remaining notes are on the crystal's structure and ground state.", "The gap in r²SCAN+rVV10 is typically 20 to 30% too narrow, by our tests.", "With spin–orbit coupling a gap in r²SCAN+rVV10 is usually too narrow, so it needn't be nearer the real one than the gap without."], "structure": {"cell": {"a": 7.638}, "sites": [["Tl", "6b", 0, 0.5, 0.5], ["Nb", "2a", 0, 0, 0], ["S", "8c", 0.1726, 0.1726, 0.1726]], "relaxed_in": "r²SCAN+rVV10", "starting_structure": "a calculated one from the Materials Project"}, "values": {"net_doping_per_cm3": [1e+18, 1e+19, 1e+20, 1e+21], "seebeck_coefficient_microvolt_per_K": {"300 K": [652, 454, 260, 93], "600 K": [731, 533, 336, 146], "900 K": [775, 576, 378, 184]}, "seebeck_coefficient_with_scattering_by_density_of_states_microvolt_per_K": {"300 K": [598, 400, 208, 51], "600 K": [679, 481, 284, 97], "900 K": [727, 528, 331, 138]}, "conductivity_over_relaxation_time_1e18_per_ohm_m_s": {"300 K": [0.029, 0.29, 2.9, 26], "600 K": [0.024, 0.24, 2.3, 20], "900 K": [0.018, 0.18, 1.8, 16]}, "fermi_level_below_the_valence_band_top_eV": {"300 K": [-0.13, -0.07, -0.01, 0.09], "600 K": [-0.32, -0.21, -0.08, 0.06], "900 K": [-0.54, -0.36, -0.18, 0.01]}, "conductivity_mass_in_electron_masses": {"300 K": [0.96, 0.96, 0.97, 1.1], "600 K": [1.2, 1.2, 1.2, 1.4], "900 K": [1.6, 1.6, 1.6, 1.8]}, "seebeck_mass_in_electron_masses": {"300 K": [3.4, 3.4, 3.4, 3.3], "600 K": [3.2, 3.2, 3.1, 2.9], "900 K": [2.9, 2.9, 2.9, 2.8]}, "highest_power_factor_over_relaxation_time_1e10_W_per_m_K2_s": {"300 K": 26, "600 K": 45, "900 K": 54}, "doping_at_that_power_factor_per_cm3": {"300 K": 4e+20, "600 K": 7e+20, "900 K": 1e+21}, "seebeck_coefficient_at_that_power_factor_microvolt_per_K": {"300 K": 148, "600 K": 179, "900 K": 188}, "gap_of_these_bands_eV": 2.6}, "ground_state": {"method": "r²SCAN+rVV10", "program": "dft", "energy_above_hull_meV_per_atom": 0, "magnetic_order": "none"}, "notes_on_the_results": {"notes": ["The bands are r²SCAN's, corrected by a fit to HSE06's own levels at 40 k-points. Near the edges the fit misses a point that is left out of it by about 4 meV, on average.", "The bands have a gap of 2.60 eV, against a gap of 2.20 eV in r²SCAN with spin–orbit coupling.", "Within 0.3 eV of their top, the valence bands have maxima at N (6 valleys) and at a point near k = (0.72, 0.28, 0.28) (8 valleys, 0.24 eV lower). Here k is in the reciprocal axes of the conventional cell. Valleys with a barrier of under 15 meV between them count as one."]}, "run_times": {"this_property": ["r²SCAN single point, 2 runs (8 atoms): 6 s (4×4×4 k-mesh) and 9 s (6×6×6 k-mesh) on 4 vCPUs.", "r²SCAN single point with band energies, 2 runs (8 atoms, 4×4×4 k-mesh): 9 s (bands at 27 k-points) and 10 s (bands at 32 k-points) on 4 vCPUs (AMD EPYC).", "r²SCAN+SOC single point with band energies, 3 runs (8 atoms, 4×4×4 k-mesh): from 8 s (bands at 16 k-points) to 17 s (bands at 71 k-points) on 16 vCPUs (AMD EPYC), summing to 39 s.", "r²SCAN+SOC single point with band energies (8 atoms, 4×4×4 k-mesh, bands at 4 k-points): 13 s on 4 vCPUs (AMD EPYC).", "Gaussian-process model of a hybrid's correction to the bands, 3 runs: 1 to 3 s each on 4 vCPUs (AMD EPYC), summing to 6 s.", "HSE06+SOC single point with band energies, 2 runs (8 atoms, 3×3×3 k-mesh, light settings): 91 s (bands at 20 k-points) and 1.9 min (bands at 16 k-points) on 16 vCPUs (AMD EPYC).", "BoltzTraP2, band interpolation and Boltzmann transport (8 atoms, 20 bands, 94 irreducible k-points): 9 s on 4 vCPUs (AMD EPYC).", "BoltzTraP2, band interpolation and search for valleys (8 atoms, 20 bands, 94 irreducible k-points): 3 s on 4 vCPUs (AMD EPYC).", "Together these used 69 vCPU-minutes."]}}